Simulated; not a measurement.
{"formula": "SrRuO3", "space_group": "Cm", "property": "band gap and magnetic moments under pressure", "method": {"name": "r²SCAN, from cells of slightly less and more volume with the shape and atoms relaxed, at 0 K", "program": "dft", "known_error": "In our tests of r²SCAN on nine mostly stiff crystals without moments, the gap's dE/d ln V was on average 1.0 eV from the measured one and its dE/dP 7 meV per GPa, though a soft crystal's error per GPa can be many times that, and those tests say nothing of a magnet's slopes."}, "notes": ["The remaining notes are on the crystal's structure and ground state.", "r²SCAN can choose the wrong magnetic order, or give one to a crystal that really has none."], "caution": "Some of these results are doubtful; see the notes after them.", "values": {"gap_slope_with_pressure_meV_per_GPa": -8.9, "gap_slope_with_log_volume_eV": 1.09, "least_direct_gap_slope_with_log_volume_eV": -0.32, "log_moment_slope_with_log_volume": 1.18, "hydrostatic_bulk_modulus_GPa": 123}, "measured": ["Measured on SrRuO3 (Pnma): bulk modulus 171.7 GPa (polycrystal, 97% dense, ultrasonic pulse-echo)."], "structure": {"cell": {"a": 9.698, "b": 5.607, "c": 7.668, "beta": 113.41}, "sites": [["Sr", "2a", 0, 0, 0], ["Sr", "2a", 0.1979, 0, 0.6389], ["Sr", "2a", 0.42, 0, 0.2804], ["Ru", "2a", 0.5797, 0, 0.7977], ["Ru", "2a", 0.7222, 0, 0.1471], ["Ru", "2a", 0.8164, 0, 0.4994], ["O", "2a", 0.5025, 0, 0.004], ["O", "2a", 0.6497, 0, 0.5942], ["O", "2a", 0.9411, 0, 0.3426], ["O", "4b", 0.1999, 0.2475, 0.3148], ["O", "4b", 0.2358, 0.2629, 0.9587], ["O", "4b", 0.4316, 0.2573, 0.6811]], "relaxed_in": "r²SCAN", "starting_structure": "a calculated one from the Open Quantum Materials Database"}, "ground_state": {"method": "r²SCAN", "program": "dft", "energy_above_hull_meV_per_atom": 51, "band_gap_eV": 0.12, "magnetic_order": "antiferromagnetic"}, "notes_on_the_results": {"notes": ["With 1% less and more volume (steps of 0.01 in ln V), and the shape and atoms relaxed, in the same magnetic order, the pressure changes by +1.26 and −1.19 GPa, which is a bulk modulus of 123 GPa. Each 1% of volume changes a by 0.38%, b by 0.38% and c by 0.27%, and the angles too.", "The r²SCAN gap changes by −11 meV when squeezed and by +10 meV when stretched, so dE/d ln V is 1.09 eV and dE/dP is −8.9 meV per GPa.", "The least direct gap changes by +3 meV when squeezed and by −3 meV when stretched, so its dE/d ln V is −0.32 eV and its dE/dP is 2.6 meV per GPa.", "The integral of the spin density's size, which is 0.29 μB per atom, changes by −1.18% when squeezed and by +1.19% when stretched, so d ln m/d ln V is 1.18.", "In this method a strain lowers the structure's energy, so it is mechanically unstable, and these results are for it with its symmetry kept.", "A slope of under 1 eV in the volume is within the method's error, so even its sign is unsure.", "The remaining notes are on the crystal's structure and ground state.", "The crystal's relaxation began in space group R-3m with 15 atoms in the primitive cell, and didn't keep that symmetry.", "The crystal lies 51 meV per atom above another structure of this formula, one from the Materials Project in space group Pnma.", "Against the structure on which the magnetic orders were first compared, the lowest one's relaxation strains the crystal by up to 2.0% and shifts atoms by up to 0.52 Å.", "Without a U, the gap in r²SCAN of a compound with moments on an open d shell can be several times too narrow.", "The ground state leaves out spin–orbit coupling, which is strong on Ru, and can change or remove the moments, and with them the order and any gap."]}, "run_times": {"this_property": ["r²SCAN relaxation in a fixed cell, 7 runs (30 atoms, 100 k-points, spin-polarised): from 73 s (2 steps) to 2.9 min (5 steps) on 16 vCPUs (AMD EPYC), summing to 15 min.", "r²SCAN single point with band energies, 3 runs (30 atoms, 100 k-points, bands at 130 k-points, spin-polarised): 1.9 to 2.2 min each on 16 vCPUs (AMD EPYC), summing to 6.3 min.", "Together these used 5.8 vCPU-hours."]}}